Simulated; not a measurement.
{"formula": "ZrTi2Ir3", "space_group": "P4/mmm", "property": "relaxed structure and formation energy", "method": {"name": "r²SCAN", "program": "dft", "known_error": "On alloys and other crystals with few anions or none in our tests, it missed measured formation enthalpies by 0.05 eV per atom and volumes by 1.5% on average. Its competing phases and elements may have used any of our builds. Put on one zero, their energies agreed within 0.13 meV per atom in nine of ten, but about one magnetic run in fifty ended in another state."}, "notes": ["A learned potential took the relaxation's first steps, and DFT finished it. No distortion of lower symmetry was looked for, except any that an order of spins or orbitals brings, so the crystal may be unstable against one.", "The values with spin–orbit coupling rest on a further run, with no atom moved. All the others leave it out.", "The hull is built from a list of measured and predicted phases of these elements, in the same method. Most of those were relaxed by a learned potential and then loosely by DFT, which in a few left the potential's cell as it was.", "In our tests the cohesive energies of 22 transition metals missed by 0.4 eV per atom on average, and a compound carries its elements' errors in proportion.", "The states at the Fermi level are averaged over about 0.1 eV.", "A label such as Ir1 counts that element's sites, in the structure's order.", "The formation energy is relative to ω-Zr (lower in r²SCAN than its usual form), ω-Ti (lower in r²SCAN than its usual form) and fcc Ir.", "Our list of phases has no other structure of this formula, so none was compared."], "caution": "Some of these results are doubtful; see the notes after them.", "values": {"formation_energy_eV_per_atom": -0.95, "energy_above_hull_meV_per_atom": 35, "cohesive_energy_eV_per_atom": 7.02, "band_gap_eV": 0.0, "states_at_fermi_level_per_eV_per_atom": 0.54, "unenhanced_sommerfeld_coefficient_mJ_per_K2_per_mol_of_atoms": 1.27, "density_g_per_cm3": 13.43, "volume_Å3_per_atom": 15.74, "magnetic_order": "none", "list_of_orders": [{"order": "parallel spins (0.2 μB on Zr)", "energy_meV_per_magnetic_atom": -2.5}, {"order": "no moments", "energy_meV_per_magnetic_atom": 0}], "formation_energy_with_spin_orbit_eV_per_atom": -0.942, "band_gap_with_spin_orbit_eV": 0.0, "states_at_fermi_level_with_spin_orbit_per_eV_per_atom": 0.57, "dimensions_of_bonding": 3, "is_polar": false, "nearest_neighbours_Å": {"Ti–Ir": 2.61, "Zr–Ir": 2.95}, "neighbours": {"Zr": "8 Ir at 2.95 Å, 4 Zr at 3.00 Å and 2 Ti at 3.57 Å", "Ti": "8 Ir (4 at 2.61 and 4 at 2.70 Å), 5 Ti (4 at 3.00 and 1 at 3.34 Å) and 1 Zr at 3.57 Å", "Ir1": "8 Ti at 2.70 Å and 4 Ir at 3.00 Å", "Ir2": "4 Ti at 2.61 Å, 4 Zr at 2.95 Å and 4 Ir at 3.00 Å"}, "lowest_mixture_of_other_formulas": [{"formula": "ZrTiIr2", "space_group": "Cmcm", "share_of_atoms": 0.667, "formation_energy_eV_per_atom": -0.999, "structure_is_by_analogy": true}, {"formula": "TiIr", "space_group": "Cmmm", "share_of_atoms": 0.333, "formation_energy_eV_per_atom": -0.957, "structure_is_from": "OQMD"}], "energy_above_that_mixture_meV_per_atom": 35}, "structure": {"cell": {"a": 3.002, "c": 10.477}, "sites": [["Zr", "1a", 0, 0, 0], ["Ti", "2g", 0, 0, 0.3404], ["Ir", "1d", 0.5, 0.5, 0.5], ["Ir", "2h", 0.5, 0.5, 0.1958]], "relaxed_in": "r²SCAN", "before_relaxation": {"source": "a calculated one from the Alexandria database", "space_group": "P4/mmm", "cell": {"a": 3.011, "c": 10.574}, "sites": [["Zr", "1a", 0, 0, 0], ["Ti", "2g", 0, 0, 0.341], ["Ir", "1d", 0.5, 0.5, 0.5], ["Ir", "2h", 0.5, 0.5, 0.195]]}}, "notes_on_the_results": {"notes": ["This is the lowest state found from nine collinear starts. The list's distances and energies, per Zr, are from rougher runs with fewer k-points, on the structure relaxed from parallel spins. With the two compared states relaxed and with the full k-points, the lowest of them loses its moments."]}, "run_times": {"relaxation_and_ground_state": ["The learned potential PET-MAD, first guess at the structure, which DFT may not use (6 atoms): 10 s on 4 vCPUs (Intel Xeon).", "r²SCAN single point, 19 runs: from 7 s (6 atoms, 324 k-points, light settings) to 66 s (12 atoms, 216 k-points, spin-polarised, light settings) on 4 vCPUs (AMD EPYC), summing to 7.0 min.", "r²SCAN single point (24 atoms, 144 k-points, spin-polarised, light settings): 25 s on 16 vCPUs (AMD EPYC).", "r²SCAN relaxation (6 atoms, 392 k-points, 6 steps): 14 s on 4 vCPUs (AMD EPYC).", "r²SCAN relaxation (6 atoms, 972 k-points, 4 steps): 11 s on 16 vCPUs (AMD EPYC).", "r²SCAN single point with band energies (6 atoms, 486 k-points, bands at 241 k-points): 19 s on 4 vCPUs (AMD EPYC).", "r²SCAN single point with density of states (6 atoms, 200 k-points, 1,600-point k-mesh for the density of states): 15 s on 4 vCPUs (AMD EPYC).", "r²SCAN+SOC single point with density of states (6 atoms, 200 k-points, 1,600-point k-mesh for the density of states): 17 s on 16 vCPUs (AMD EPYC).", "Together these used 46 vCPU-minutes."]}}